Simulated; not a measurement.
{"formula": "C4H4CuO6", "space_group": "P2_12_12", "property": "orbital make-up of the electronic states", "method": {"name": "r²SCAN+rVV10, with Löwdin's projections of the states", "program": "our DFT code", "known_error": "In our tests on 61 crystals, our DFT code and VASP agreed within 0.05 eV on a centre and 1 point on a share nine times in ten, but another choice of orbitals often changes a share by 10 to 60% of itself, and typically moves a centre by 0.1 eV, or by 0.3 for an early metal's d and 0.7 for a metal's p."}, "notes": ["Our DFT code projects the states on free atoms' orbitals, made orthogonal by Löwdin's method, and our own script averages over energy, so counts and shares are approximate.", "A shell's centre is the mean energy of the middle 80% of its filled states, over all its element's atoms, and its marks are the means around their 10% and 90% points. Its count includes its share of the bonds, so a formally empty shell has one too.", "What a shell has below the lowest energy that is counted, as in the 2s bands of N, O and F, is left out, so its count can be short.", "Energies are from the valence-band top, and states are counted down to −12 eV. A shell may have gaps between its marks, so its centre is a mean and needn't be a level. Weight in a distant band can pull a mark far out, and the centre too.", "The shares of the highest filled and the lowest empty state are means over any states that are degenerate with them. Those within 0.3 eV can differ, since a flatter band nearby can outweigh that state.", "The rest of the states lies in shells that aren't named, such as most elements' outer s, or in no orbital, as between the atoms. Most metals' empty p shells aren't projected on, so their neighbours' counts and shares take in part of that weight.", "The remaining notes are on the crystal's structure and ground state.", "r²SCAN binds monovalent Cu in oxides too weakly against divalent Cu and the metal, by about 0.1 eV for each Cu atom in our test against measurement. So it makes Cu₂O unstable against CuO and Cu, though the real one is stable.", "Without a U, the gap in r²SCAN+rVV10 of a compound with moments on an open d shell can be several times too narrow.", "r²SCAN+rVV10 can choose the wrong magnetic order, or give one to a crystal that really has none."], "caution": "The crystal's structure or ground state is in some doubt; see the notes after the results.", "values": {"filled_shells": {"Cu 3d": {"electrons_per_atom": 9.2, "centre_eV": -2.15, "lower_mark_eV": -4.7, "upper_mark_eV": -0.6}, "H 1s": {"electrons_per_atom": 0.5, "centre_eV": -6.61, "lower_mark_eV": -9.6, "upper_mark_eV": -2.6}, "C 2p": {"electrons_per_atom": 2.0, "centre_eV": -6.44, "lower_mark_eV": -9.2, "upper_mark_eV": -2.5}, "O 2p": {"electrons_per_atom": 4.7, "centre_eV": -4.62, "lower_mark_eV": -8.7, "upper_mark_eV": -1.5}}, "shares_within_0.3_eV_of_the_valence_band_top_percent": {"Cu 3d": 64, "O 2p": 28, "C 2p": 3, "H 1s": 1, "the rest": 4}, "shares_within_0.3_eV_of_the_conduction_band_bottom_percent": {"Cu 3d": 65, "O 2p": 27, "C 2p": 2, "the rest": 5}, "shares_of_the_highest_filled_state_percent": {"Cu 3d": 59, "O 2p": 33, "C 2p": 3, "H 1s": 1, "the rest": 4}, "shares_of_the_lowest_empty_state_percent": {"Cu 3d": 66, "O 2p": 25, "C 2p": 3, "the rest": 6}, "other_spins_edge_below_the_valence_band_top_eV": 0.43, "other_spins_edge_above_the_conduction_band_bottom_eV": 2.59, "top_and_bottom_have_opposite_spins": false}, "structure": {"cell": {"a": 4.928, "b": 11.691, "c": 8.921}, "sites": [["Cu", "4c", 0.0785, 0.2125, 0.2541], ["H", "4c", 0.1567, 0.917, 0.9], ["H", "4c", 0.164, 0.3613, 0.891], ["H", "4c", 0.2213, 0.0515, 0.6227], ["H", "4c", 0.2473, 0.9903, 0.3365], ["C", "4c", 0.0278, 0.9355, 0.9967], ["C", "4c", 0.0965, 0.8435, 0.5393], ["C", "4c", 0.09, 0.0534, 0.524], ["C", "4c", 0.2373, 0.1298, 0.9761], ["O", "4c", 0.1425, 0.6228, 0.1442], ["O", "4c", 0.1599, 0.7847, 0.4259], ["O", "4c", 0.1622, 0.8998, 0.1332], ["O", "4c", 0.1715, 0.687, 0.9105], ["O", "4c", 0.1888, 0.8305, 0.6688], ["O", "4c", 0.2446, 0.0625, 0.3901]], "relaxed_in": "r²SCAN+rVV10", "starting_structure": "a measured one from the Crystallography Open Database"}, "ground_state": {"method": "r²SCAN+rVV10", "program": "our DFT code", "energy_above_hull_meV_per_atom": 160, "magnetic_order": "ferromagnetic", "kind_of_order_is_decided_in_this_method": false}, "notes_on_the_results": {"notes": ["The remaining notes are on the crystal's structure and ground state.", "The magnetic order is undecided, since the lowest states are too close to rank with confidence.", "The gap depends on the order: in r²SCAN+rVV10 and on the same k-points, another state, with opposed spins and no net moment, has a gap that is 0.12 eV wider."]}, "run_times": {"this_property": ["Our DFT code, r²SCAN+rVV10 single point with density of states (60 atoms, 45 k-points, 385-point k-mesh for the density of states, spin-polarised): 5.5 min on 16 vCPUs (AMD EPYC)."]}}